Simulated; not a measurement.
{"formula": "Gd3BiRh4O14", "space_group": "R-3m", "property": "relaxed structure and formation energy", "method": {"name": "r²SCAN", "program": "our DFT code", "known_error": "On oxides and halides in our tests, it missed measured formation enthalpies by 0.07 eV per atom and volumes by 1% on average. Its competing phases and elements may have used any of our builds. Put on one zero, their energies agreed within 0.13 meV per atom in nine of ten, but about one magnetic run in fifty ended in another state."}, "notes": ["A learned potential took the relaxation's first steps, and DFT finished it. No distortion of lower symmetry was looked for, except any that an order of spins or orbitals brings, so the crystal may be unstable against one.", "The values with spin–orbit coupling rest on a further run, with no atom moved and the spins started along c. All the others leave it out. In our tests on six compounds, our DFT code and VASP differed by 0.01 eV per atom on average in the coupling's effect on the formation energy.", "The hull is built from a list of measured and predicted phases of these elements, in the same method. Most of those were relaxed by a learned potential and then loosely by DFT, which in a few left the potential's cell as it was.", "In our tests the cohesive energies of 22 transition metals missed by 0.4 eV per atom on average, and a compound carries its elements' errors in proportion.", "Without spin–orbit coupling, which lowers free atoms of Tl, Pb, Bi and Po, the cohesive energy is too high.", "The states at the Fermi level are averaged over about 0.1 eV.", "A label such as Rh1 counts that element's sites, in the structure's order.", "Our list of phases has no other structure of this formula, so none was compared.", "Without a U, r²SCAN can turn an insulating oxide or halide with moments into a metal.", "The magnetic orders were compared without spin–orbit coupling, which is strong on Rh, and can change which is lowest.", "r²SCAN can give a metal moments that are too large, or that the real one lacks, and can choose the wrong order."], "caution": "Some of these results are doubtful; see the notes after them.", "values": {"formation_energy_eV_per_atom": -1.977, "energy_above_hull_meV_per_atom": 0, "cohesive_energy_eV_per_atom": 5.43, "band_gap_eV": 0.0, "states_at_fermi_level_per_eV_per_atom": 0.2, "unenhanced_sommerfeld_coefficient_mJ_per_K2_per_mol_of_atoms": 0.48, "density_g_per_cm3": 8.23, "volume_Å3_per_atom": 12.08, "magnetic_order": "ferromagnetic", "kind_of_order_is_decided_in_this_method": false, "net_moment_μB_per_formula_unit": 23.36, "formation_energy_with_spin_orbit_eV_per_atom": -1.958, "band_gap_with_spin_orbit_eV": 0.0, "states_at_fermi_level_with_spin_orbit_per_eV_per_atom": 0.2, "dimensions_of_bonding": 3, "is_polar": false, "nearest_neighbours_Å": {"Rh–O": 1.99, "Gd–O": 2.21, "Bi–O": 2.22}, "neighbours": {"Gd": "8 O (2 at 2.21, 4 at 2.47 and 2 at 2.49 Å)", "Bi": "8 O (2 at 2.22 and 6 at 2.47 Å)", "Rh1 and Rh2": "6 O at 1.99 to 2.01 Å [RhO₆ octahedron, angles 82 to 98°]", "O1": "3 Gd at 2.21 Å and 1 Bi at 2.22 Å", "O2": "2 Rh at 1.99 Å (129° apart), 1 Bi at 2.47 Å and 1 Gd at 2.49 Å", "O3": "2 Rh at 2.00 and 2.01 Å (129° apart) and 2 Gd at 2.47 Å"}, "shortest_distances_of_other_pairs_Å": {"Gd–Gd": 3.6, "Gd–Rh": 3.6, "Bi–Rh": 3.6, "Rh–Rh": 3.6, "Gd–Bi": 3.62}, "lowest_mixture_of_other_formulas": [{"formula": "Gd2Rh2O7", "space_group": "Fd-3m", "share_of_atoms": 0.75, "formation_energy_eV_per_atom": -2.256, "structure_is_by_analogy": true}, {"formula": "Bi2Rh2O7", "space_group": "Fd-3m", "share_of_atoms": 0.25, "formation_energy_eV_per_atom": -1.126, "structure_is_from": "the Materials Project"}], "energy_above_that_mixture_meV_per_atom": -4}, "structure": {"cell": {"a": 7.193, "c": 17.79}, "sites": [["Gd", "9d", 0.5, 0, 0.5], ["Bi", "3a", 0, 0, 0], ["Rh", "3b", 0, 0, 0.5], ["Rh", "9e", 0.5, 0, 0], ["O", "6c", 0, 0, 0.1247], ["O", "18h", 0.1388, 0.8612, 0.6947], ["O", "18h", 0.1396, 0.8604, 0.4446]], "relaxed_in": "r²SCAN", "before_relaxation": {"source": "a guess, made by putting other elements into another crystal's structure, and relaxing or resizing it with learned potentials", "space_group": "R-3m", "cell": {"a": 7.212, "c": 17.726}, "sites": [["Gd", "9d", 0.5, 0, 0.5], ["Bi", "3a", 0, 0, 0], ["Rh", "3b", 0, 0, 0.5], ["Rh", "9e", 0.5, 0, 0], ["O", "6c", 0, 0, 0.1259], ["O", "18h", 0.1387, 0.8613, 0.695], ["O", "18h", 0.1399, 0.8601, 0.4447]]}}, "notes_on_the_results": {"notes": ["Through its 8 O, Gd shares edges with 4 Gd, 2 Bi and 6 Rh. Through its 8 O, Bi shares edges with 6 Gd and 6 Rh. Through its 6 O, Rh1 shares edges with 6 Gd, and corners with 6 Rh (Rh–O–Rh 129°). Through its 6 O, Rh2 shares edges with 4 Gd and 2 Bi, and corners with 6 Rh (Rh–O–Rh 129°).", "The formation energy is relative to ferromagnetic hcp Gd, rhombohedral Bi, fcc Rh and O₂ molecules.", "The relaxed crystal is itself among the listed phases, one built by analogy with a form of Sm₃BiRu₄O₁₄.", "The magnetic order is undecided, since the lowest states are too close to rank with confidence."]}, "run_times": {"relaxation_and_ground_state": ["The learned potential PET-OMat, first guess at the structure, which DFT may not use (22 atoms): 10 s on 4 vCPUs (Intel Xeon).", "Our DFT code, r²SCAN single point, 5 runs (22 atoms, spin-polarised): from 17 s (50 k-points) to 41 s (4×4×4 k-mesh, light settings) on 4 vCPUs, summing to 2.9 min.", "Our DFT code, r²SCAN single point, 20 runs (spin-polarised): from 7 s (22 atoms, 4×4×4 k-mesh, light settings) to 58 s (22 atoms, 7×7×7 k-mesh) on 16 vCPUs (Intel Xeon), summing to 7.0 min.", "Our DFT code, r²SCAN relaxation (22 atoms, 196 k-points, spin-polarised, 5 steps): 23 s on 16 vCPUs (AMD EPYC).", "Our DFT code, r²SCAN single point with band energies (22 atoms, 7×7×7 k-mesh, bands at 101 k-points, spin-polarised): 40 s on 16 vCPUs (Intel Xeon).", "Our DFT code, r²SCAN single point with density of states (22 atoms, 4×4×4 k-mesh, 8×8×8 k-mesh for the density of states, spin-polarised): 18 s on 16 vCPUs (Intel Xeon).", "Our DFT code, r²SCAN+SOC single point with density of states (22 atoms, 4×4×4 k-mesh, 8×8×8 k-mesh for the density of states): 77 s on 16 vCPUs (Intel Xeon).", "Together these used 2.8 vCPU-hours."]}}